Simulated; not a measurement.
{"formula": "MgWO4", "space_group": "P2/c", "property": "the optical frequencies, with the atoms that move in each", "method": {"name": "lattice dynamics at Γ, starting from the crystal as relaxed in revPBE+D3", "program": "our DFT code", "run_in": "revPBE+D3", "as_run": ["Our DFT code calculated the vibrations at Γ by perturbation theory in revPBE+D3, for the relaxed crystal."], "in_general": "The harmonic frequencies at the zone centre of the primitive cell are calculated in the ground state's own method and magnetic order, for a metal or an insulator. They leave out the longitudinal shift, anharmonicity and the rest of the zone, so they can't show that a crystal is stable. Against 15 or more crystals' measurements, r²SCAN's and HSE06's highest frequency was typically 2 or 3% off, more if soft. Our DFT code gives the force constants, or VASP the forces on displaced atoms, from which our own scripts take them. The scripts impose the crystal's symmetry and the acoustic sum rule, and find the modes."}, "notes": ["Our DFT code calculated the vibrations at Γ by perturbation theory in revPBE+D3, for the relaxed crystal."], "values": {"lowest_optical_vibration_at_Γ_in_cm⁻¹": 95, "highest_vibration_at_Γ_without_the_longitudinal_shift_in_cm⁻¹": 899}, "structure": {"cell": {"a": 4.698, "b": 5.714, "c": 4.945, "beta": 90.53}, "sites": [["Mg", "2e", 0, 0.1725, 0.25], ["W", "2f", 0.5, 0.6822, 0.25], ["O", "4g", 0.2433, 0.1221, 0.5992], ["O", "4g", 0.2821, 0.3932, 0.0629]], "relaxed_in": "revPBE+D3", "starting_structure": "a measured one from the Crystallography Open Database"}, "notes_on_the_results": {"notes": ["Optical vibrations at Γ in cm⁻¹, each with the element that has the largest share of its kinetic energy: 95 (90% W), 147 (80% W), 180 (53% W), 185 (72% O), 211 (58% O), 236 (76% O), 259 (79% Mg), 262 (83% Mg), 266 (85% O), 278 (46% O), 291 (61% O), 295 (71% Mg), 311 (95% O), 327 (95% O), 336 (87% O), 350 (68% Mg), 351 (94% O), 358 (63% Mg), 391 (69% O), 415 (96% O), 436 (97% O), 462 (93% O), 501 (96% O), 501 (97% O), 536 (98% O), 557 (89% O), 665 (96% O), 669 (96% O), 701 (97% O), 769 (89% O), 797 (92% O), 851 (99% O), 899 (96% O). In a polar crystal these are the transverse frequencies.", "Each element's frequency in cm⁻¹, if one of its atoms moved in every primitive cell, all in step, with the other atoms held, as a root mean square over sites and directions: Mg 299, W 251 and O 516. The root mean square of all the frequencies at Γ, with the three acoustic ones as zero, is 451 cm⁻¹."]}, "run_times": {"this_calculation": ["Our DFT code, revPBE+D3 DFPT Γ-point phonons with their ground state (12 atoms, 72 k-points): 34 s on 16 vCPUs (Intel Xeon)."]}}